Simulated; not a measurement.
{"formula": "Ni6ZnGa", "space_group": "P4/mmm", "property": "optical response and colour of a metal", "method": {"name": "r²SCAN", "program": "dft", "known_error": "In our tests on 21 metals, its reflectance near 633 nm missed the measured one by 4 percentage points in the median, but by 19 to 28 in copper, TiN and AuAl₂, and in an earlier test by 38 in VN."}, "notes": ["The spectrum is that of independent particles, without local fields or spin–orbit coupling. The free electrons' damping isn't calculated, but taken as 0.1 eV. The transitions between bands are smeared by 0.1 eV, and their lifetimes, which would smooth peaks and dips, are left out.", "A reflectance is a flat surface's at normal incidence, and the colour is that of its mirror reflection in daylight. They and ε are means over polarisations. The film is free-standing and has that mean ε, and the sunlight is AM1.5G. The sphere is far smaller than the wavelength, and a value for a range is a mean over photon energy.", "These are the figures of the magnetic order that is given, and can change much with that order. The plasma energy and colour can be far off if the moments are false.", "The lowest plasmon is taken as the first energy at which ε₁ rises through zero with an ε₂ under 2, or under 5 if that zero is sharp. The strongest peak of energy loss can lie far higher. Over 8 eV ε₁ often grazes zero, so the plasmon can be many eV wide, and another zero could have counted. Its energy hasn't been tested against measurement.", "The remaining notes are on the crystal's structure and ground state.", "r²SCAN can give a metal moments that are too large, or that the real one lacks, and can choose the wrong order."], "values": {"unscreened_plasma_energy_of_free_electrons_eV": 4.88, "least_unscreened_plasma_energy_over_polarisations_eV": 4.81, "polarisation_of_plasmon_and_onset": "none, as they are those of the mean ε", "lowest_plasmon_eV": 13.88, "interband_onset_eV": null, "reflectance_percent": {"450 nm": 61, "550 nm": 67, "633 nm": 67, "650 nm": 67}, "permittivity_at_633_nm": {"ε1": -12, "ε2": 22}, "interband_ε2": {"0.5 eV": 38, "0.75 eV": 66, "1 eV": 64, "1.25 eV": 44, "1.5 eV": 37, "2 eV": 22, "3 eV": 8.9, "5 eV": 7.1}, "plasmonic_quality_−ε1/ε2_at_633_nm": 0.53, "colour_CIELAB": {"L*": 85, "a*": -1, "b*": 5, "C*": 5}, "sunlight_absorbed_by_an_opaque_piece_percent": 32, "daylight_through_a_10_nm_film_percent": 22, "width_of_hyperbolic_range_eV": 0.0, "absorption_of_a_small_sphere_in_water_um2_per_um3": {"400 to 700 nm": 18, "700 to 1350 nm": 3.3}, "mean_interband_ε2_from_800_to_2500_nm": 52}, "structure": {"cell": {"a": 3.54, "c": 7.058}, "sites": [["Ni", "1a", 0, 0, 0], ["Ni", "1b", 0, 0, 0.5], ["Ni", "4i", 0, 0.5, 0.2504], ["Zn", "1c", 0.5, 0.5, 0], ["Ga", "1d", 0.5, 0.5, 0.5]], "relaxed_in": "r²SCAN", "starting_structure": "a calculated one from the Alexandria database"}, "ground_state": {"method": "r²SCAN", "program": "dft", "energy_above_hull_meV_per_atom": 13, "magnetic_order": "ferromagnetic"}, "notes_on_the_results": {"notes": ["The free electrons' plasma energy is 4.88 eV (4.9 across c and 4.8 along c). The mean ε₁ first rises through zero at 0.64 eV, but with an ε₂ of 61 that is too damped to count as a plasmon. The lowest zero that is sharp, or has little loss, is the plasmon at 13.88 eV.", "Up to 8 eV, the mean ε₂ of the transitions between bands has local peaks of 73 at 0.9 eV and 9.5 at 4.2 eV. It is already over 1 at 0.3 eV, the lowest energy that is looked at, so no onset is given. A clear window, in which it stays under 1 just above the plasmon, is looked for only where the plasmon lies under 5 eV.", "Between 0.5 and 5 eV, a small sphere of it in water absorbs with its most prominent peak at 3.54 eV, where its cross-section for each volume is 53 μm² per μm³ and ε is −2.2 + 6.8i for the polarisation that absorbs most. By 5 eV that cross-section has risen further, to 69. The sphere's plasmon needs ε₁ near −3.5 and a small ε₂.", "From 4.15 eV to 4.22 eV, ε₁ is negative for one polarisation and positive for another. But to count as hyperbolic it has to be larger in size than ε₂ in both, and no such range is 0.05 eV wide. Within that stretch it comes nearest at 4.19 eV, where ε is 0.41 + 9.7i across c and −0.46 + 9.4i along c."]}, "run_times": {"this_property": ["r²SCAN single point with independent-particle optics (8 atoms, 968 k-points, 484-point k-mesh for the optics, 130 bands, k·p interpolation between the k-points, spin-polarised): 2.7 min on 4 vCPUs (AMD EPYC)."]}}